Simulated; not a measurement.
{"formula": "BaAg2SnSe2S2", "space_group": "C2", "property": "Bader charges", "method": {"name": "r²SCAN+rVV10, with Bader's analysis of the density", "program": "our DFT code", "known_error": "In our tests on over 100 crystals, our DFT code's and VASP's mean charges of an element differed by 0.01 e in the median, and by about 0.3 e at most, in perchlorates, where our DFT code's match a calculation with all the electrons."}, "notes": ["A Bader charge is not an oxidation state: in a salt it's usually smaller, and in an alloy it also counts how the atoms share the space.", "Our own script averages the atoms' charges, and gives any maximum of the density on a bond between two like atoms of a non-metal or metalloid to those atoms.", "The values leave out spin–orbit coupling.", "The remaining notes are on the crystal's structure and ground state.", "r²SCAN+rVV10 puts Cu's and Ag's filled d levels too high, so such a compound's gap is typically 0.6 to 1.1 eV too narrow, and can close."], "structure": {"cell": {"a": 10.948, "b": 6.992, "c": 7.302, "beta": 131.35}, "sites": [["Ag", "4c", 0.1836, 0, 0.6673], ["Ba", "2a", 0, 0.9824, 0], ["Sn", "2b", 0, 0.5044, 0.5], ["Se", "4c", 0.17, 0.2899, 0.8713], ["S", "4c", 0.173, 0.6984, 0.4808]], "relaxed_in": "r²SCAN+rVV10", "starting_structure": "a calculated one from the Open Quantum Materials Database"}, "values": {"mean_charges_e": {"Ag": 0.33, "Ba": 1.52, "Sn": 1.44, "Se": -0.85, "S": -0.96}, "mean_basin_volumes_Å3": {"Ag": 22.1, "Ba": 27.1, "Sn": 18.4, "Se": 31.8, "S": 28.3}}, "ground_state": {"method": "r²SCAN+rVV10", "program": "our DFT code", "energy_above_hull_meV_per_atom": 5, "magnetic_order": "none"}, "run_times": {"this_property": ["Our DFT code, r²SCAN+rVV10 single point with Bader charges (8 atoms, 192 k-points): 44 s on 4 vCPUs (AMD EPYC)."]}}